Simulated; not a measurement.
{"material": "amorphous B₆₉P₂₃Sr₈ oxide", "family": "silicate glasses and oxynitrides", "design": {"base": "B", "second": "P", "second_percent": 23, "third": "Sr", "third_percent": 8, "fourth": null, "fourth_percent": 0, "nitrogen": 0}, "nominal_atomic_percent": {"B": 25.65, "O": 62.83, "P": 8.55, "Sr": 2.97}, "method": "One cell of this glass, which learned potentials quenched from the melt and DFT then relaxed. One cell's values scatter about the glass's. Springs kept the hot anions from pairing. So fast a quench leaves more disorder than a real glass has, and the composition may really crystallise or unmix. VASP then calculated the cells in r²SCAN+rVV10 at one k-point, without spin. A cell counts as relaxed if no force is over 0.15 eV/Å. A learned potential proposes how the ions follow a strain or a field, and directions in which it slides are pinned. That can leave one cell's modulus a fifth too high. The moduli are Voigt's averages, an upper bound. Neighbours are counted within 1.32 times the cation's usual distance to its three nearest anions, and their means are over the cations. The mean bond length averages each kind of bond's median. The formation energy is from the elements' crystals and molecules, whose runs had their own cutoff and k-meshes, with no correction. The electrons' responses are plain r²SCAN's. The spectrum is of independent electrons on a finer mesh, with the empty bands raised by HSE06's shift. Tauc's line is fitted where α is 30,000 to 200,000 per cm, and no gap is given where it ends well below the cells' lowest transitions. The index is at 633 nm, from ε∞ in a finite field, with that spectrum's dispersion.", "check_against_measurements": {"summary": "Against measurements on dense films and bulk glasses of oxides and oxynitrides, this method's mean error, and its root-mean-square error in a change, were: density 1% low and 5% (45 cases); Young's modulus 18% low and 21% (29 cases); index 1% high and 3% (34 cases); dielectric constant κ 3% low and 37% (76 cases); Tauc gap 13% low and 23% (31 cases, and 1 with no value). Over amorphous materials of all sorts, they were 1% high and 2% for 50 bond lengths, and 1% high and 13% for 53 coordination numbers. No formation energy or thermal conductivity was compared.", "properties": {"density": {"bar": "met", "least_change_taken_as_resolved": "12%"}, "Young's modulus": {"bar": "missed, with an error in a change of 21% (23% among films), against a bar of 11% and 64% for predicting no change", "least_change_taken_as_resolved": "26%"}, "refractive index": {"bar": "missed, with an error in a change of 4.1% among films, against a bar of 3.5% and 19% for predicting no change", "least_change_taken_as_resolved": "7%"}, "dielectric constant κ": {"bar": "missed, with an error in a change of 37% (45% among films), against a bar of 15% and 90% for predicting no change", "least_change_taken_as_resolved": "57%"}, "Tauc gap": {"bar": "missed, with an error in a change of 23%, against a bar of 9% and 39% for predicting no change", "least_change_taken_as_resolved": "26%"}, "mean bond length": {"bar": "missed, with an error in a change of 2.7% among films, against a bar of 2% and 22% for predicting no change", "least_change_taken_as_resolved": "4%"}, "mean coordination number": {"bar": "missed, with an error in a change of 13% (15% among films), against a bar of 10% and 69% for predicting no change", "least_change_taken_as_resolved": "17%"}}}, "atoms_in_the_cell": {"B": 26, "O": 62, "P": 8, "Sr": 3}, "density_g_per_cm3": 2.366, "youngs_modulus_gpa": 33.329, "mean_coordination": 3.595, "mean_bond_length_angstrom": 1.597, "formation_energy_ev_per_atom": -2.519, "bulk_modulus_gpa": 19.784, "shear_modulus_gpa": 13.668, "failures": [], "structure_from_the_learned_potential": {"cubic_cell_side_angstrom": 10.791, "positions_angstrom": {"B": [[9.067, 1.691, 10.433], [9.753, 9.084, 2.964], [4.13, 0.459, 3.641], [8.772, 7.049, 6.518], [0.475, 6.588, 10.785], [6.272, 6.609, 3.807], [2.4, 6.932, 4.73], [1.351, 1.895, 1.809], [6.19, 1.112, 7.739], [5.341, 4.59, 2.888], [7.259, 8.788, 2.95], [3.619, 9.264, 2.268], [9.242, 5.397, 0.027], [5.716, 1.418, 2.199], [5.537, 4.612, 0.481], [6.683, 10.461, 0.946], [6.951, 6.385, 0.032], [10.51, 3.39, 9.724], [3.185, 4.128, 7.158], [6.361, 2.701, 4.104], [2.325, 2.406, 7.026], [2.315, 7.758, 1.015], [5.155, 10.763, 5.827], [0.196, 7.092, 3.602], [10.117, 10.492, 0.916], [6.631, 8.751, 9.876]], "O": [[9.927, 4.22, 10.634], [4.173, 7.203, 6.931], [1.083, 1.975, 3.028], [7.265, 7.632, 10.507], [1.502, 1.391, 7.018], [9.199, 0.724, 0.523], [2.821, 8.159, 2.209], [8.971, 0.845, 5.219], [6.914, 9.982, 10.499], [9.538, 9.592, 8.186], [6.288, 7.974, 3.448], [8.964, 7.048, 7.901], [1.041, 6.199, 9.583], [7.102, 8.801, 8.44], [6.925, 9.847, 2.144], [4.626, 9.384, 5.896], [6.664, 1.928, 3.021], [5.33, 5.92, 2.985], [2.516, 5.21, 7.915], [2.834, 8.171, 10.59], [5.765, 3.704, 10.244], [3.422, 6.014, 4.876], [9.955, 6.209, 3.306], [1.64, 1.825, 0.588], [2.782, 4.485, 10.366], [7.532, 3.922, 8.368], [2.683, 9.131, 7.609], [3.614, 10.005, 3.38], [4.485, 4.718, 6.683], [0.788, 3.791, 8.953], [4.366, 9.582, 1.145], [1.233, 6.957, 1.052], [6.581, 10.647, 5.298], [10.088, 2.104, 9.574], [1.31, 6.484, 4.104], [2.499, 8.157, 5.333], [8.553, 8.529, 3.306], [5.668, 5.94, 0.266], [9.202, 4.027, 4.27], [8.299, 8.332, 6.248], [7.494, 1.053, 7.259], [2.299, 3.528, 6.152], [6.905, 2.372, 5.321], [5.131, 8.562, 9.747], [7.565, 5.879, 3.686], [9.883, 10.206, 2.261], [5.147, 3.999, 1.64], [4.438, 0.809, 4.898], [3.314, 2.877, 7.94], [3.436, 10.504, 9.826], [5.893, 6.39, 5.322], [0.195, 9.912, 0.143], [6.002, 1.863, 8.877], [5.601, 3.817, 3.994], [7.861, 2.391, 10.415], [7.9, 5.378, 0.2], [5.146, 0.556, 7.142], [9.927, 6.564, 0.158], [4.386, 1.31, 2.572], [0.095, 8.412, 3.428], [9.128, 6.049, 5.69], [6.064, 0.923, 0.981]], "P": [[4.565, 6.039, 5.938], [1.876, 4.909, 9.276], [8.926, 5.476, 4.214], [7.579, 0.973, 5.68], [8.491, 8.619, 7.845], [3.97, 9.258, 10.435], [6.925, 3.064, 9.379], [3.477, 8.601, 6.502]], "Sr": [[0.111, 2.401, 5.115], [0.973, 10.532, 8.784], [3.792, 2.1, 10.337]]}}, "structure_relaxed_by_dft": {"cubic_cell_side_angstrom": 10.778, "positions_angstrom": {"B": [[9.065, 1.67, 10.408], [9.749, 9.083, 2.975], [4.099, 0.46, 3.646], [8.754, 7.055, 6.486], [0.481, 6.585, 10.765], [6.257, 6.615, 3.784], [2.399, 6.906, 4.731], [1.419, 1.89, 1.848], [6.162, 1.097, 7.747], [5.301, 4.593, 2.886], [7.247, 8.803, 2.938], [3.643, 9.211, 2.291], [9.22, 5.423, 0.001], [5.687, 1.433, 2.201], [5.503, 4.616, 0.476], [6.674, 10.477, 0.923], [6.92, 6.403, 0.02], [10.521, 3.398, 9.731], [3.207, 4.108, 7.135], [6.332, 2.71, 4.121], [2.342, 2.39, 6.998], [2.325, 7.708, 1.043], [5.13, 10.743, 5.828], [0.2, 7.072, 3.591], [10.134, 10.456, 0.909], [6.596, 8.768, 9.839]], "O": [[9.905, 4.241, 10.601], [4.18, 7.188, 6.925], [1.234, 1.87, 3.088], [7.227, 7.654, 10.481], [1.504, 1.382, 6.996], [9.197, 0.68, 0.489], [2.851, 8.095, 2.236], [8.943, 0.843, 5.226], [6.871, 10.009, 10.451], [9.52, 9.556, 8.203], [6.272, 7.985, 3.428], [8.918, 7.036, 7.881], [1.059, 6.191, 9.565], [7.07, 8.802, 8.402], [6.933, 9.847, 2.107], [4.6, 9.363, 5.884], [6.629, 1.93, 3.038], [5.308, 5.927, 2.968], [2.513, 5.196, 7.882], [2.828, 8.144, 10.6], [5.78, 3.699, 10.241], [3.43, 5.996, 4.876], [9.939, 6.201, 3.28], [1.619, 1.924, 0.605], [2.846, 4.523, 10.332], [7.534, 3.882, 8.354], [2.69, 9.1, 7.622], [3.614, 9.976, 3.387], [4.512, 4.714, 6.68], [0.834, 3.784, 8.982], [4.373, 9.539, 1.152], [1.239, 6.907, 1.066], [6.56, 10.638, 5.293], [10.096, 2.109, 9.575], [1.31, 6.458, 4.095], [2.488, 8.125, 5.351], [8.541, 8.547, 3.319], [5.641, 5.943, 0.259], [9.176, 4.029, 4.256], [8.302, 8.357, 6.236], [7.471, 1.038, 7.262], [2.328, 3.515, 6.117], [6.881, 2.37, 5.336], [5.094, 8.582, 9.71], [7.551, 5.88, 3.646], [9.888, 10.202, 2.261], [5.098, 3.997, 1.635], [4.414, 0.813, 4.902], [3.331, 2.86, 7.923], [3.386, 10.496, 9.867], [5.892, 6.391, 5.303], [0.249, 9.872, 0.16], [5.98, 1.86, 8.878], [5.57, 3.827, 4.0], [7.854, 2.361, 10.392], [7.879, 5.402, 0.178], [5.119, 0.534, 7.153], [9.913, 6.589, 0.123], [4.354, 1.303, 2.565], [0.099, 8.4, 3.437], [9.102, 6.071, 5.644], [6.043, 0.948, 0.979]], "P": [[4.575, 6.029, 5.93], [1.91, 4.917, 9.258], [8.904, 5.477, 4.183], [7.553, 0.973, 5.686], [8.464, 8.608, 7.833], [3.943, 9.243, 10.438], [6.917, 3.048, 9.372], [3.472, 8.575, 6.507]], "Sr": [[0.105, 2.372, 5.088], [0.968, 10.509, 8.765], [3.779, 2.103, 10.333]]}}, "run_times": ["melt and quench on the learned potential PET-MAD-S 1.6 (with VASP's single points, to correct its pressure), 6 runs (99 to 100 atoms): 6,708 to 10,447 s each on 4 vCPUs (AMD EPYC).", "r²SCAN+rVV10 relaxation in VASP, 6 runs (99 to 100 atoms): 218 to 578 s each on 16 vCPUs (AMD EPYC).", "r²SCAN response to a field in VASP, 4 runs (99 to 100 atoms): 1,198 to 1,884 s each on 16 vCPUs (AMD EPYC).", "r²SCAN response to a field in VASP (again, by damped steps, as the Born charges had missed their sum rule), 2 runs (99 to 100 atoms): 1,043 to 1,877 s each on 16 vCPUs (AMD EPYC, Intel Xeon).", "r²SCAN+rVV10 force constants in VASP, 4 runs (99 to 100 atoms): 675 to 942 s each on 16 vCPUs (AMD EPYC).", "r²SCAN+rVV10 elastic constants in VASP, 5 runs (99 to 100 atoms): 787 to 1,000 s each on 16 vCPUs (AMD EPYC).", "HSE06 levels in VASP, 4 runs (99 to 100 atoms): 121 to 187 s each on 16 vCPUs (AMD EPYC).", "r²SCAN optical spectrum in VASP, 4 runs (99 to 100 atoms): 360 to 721 s each on 16 vCPUs (AMD EPYC).", "r²SCAN+rVV10 elastic constants in VASP, with no result: 819 s on 16 vCPUs (AMD EPYC)."]}